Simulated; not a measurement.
{"formula": "Na2TlFeF6", "space_group": "R3", "property": "magnetic ground state among collinear orders", "method": {"name": "r²SCAN+U (U = 2.5 eV on Fe)", "program": "dft", "known_error": "On oxides and halides with a U in our tests, it told rightly whether a magnet has a net moment or is an antiferromagnet in 158 of 184, missed measured ordered moments by 0.3 μB on average, and gave an order to 10 of 11 that really have none. Its competing phases and elements may have used any of our builds. Put on one zero, their energies agreed within 0.13 meV per atom in nine of ten, but about one magnetic run in fifty ended in another state."}, "notes": ["The moments are spins alone, and a site's is that within a sphere whose radius is about 0.4 of its atom's shortest bond.", "A label such as F1 counts that element's sites, in the structure's order.", "The values with spin–orbit coupling rest on a further run, with no atom moved and the spins started along c. All the others leave it out.", "In our tests on five chlorides and bromides, the gap in r²SCAN with a U was up to 1.5 eV too narrow. We have tested no fluoride, whose gap may be several eV too narrow."], "caution": "Some of these results are doubtful; see the notes after them.", "values": {"magnetic_order": "antiferromagnetic", "kind_of_order_is_decided_in_this_method": false, "net_moment_μB_per_formula_unit": 0.0, "site_moments_μB": {"Fe": [4.08, -4.08], "F1": [0.08, -0.08], "F2": [0.1, -0.1]}, "with_spin_orbit": {"sizes_of_spin_moments_μB": {"Fe": 4.08}}, "without_it_on_the_same_k_points": {"sizes_of_spin_moments_μB": {"Fe": 4.08}}, "list_of_orders": [{"order": "the ground state's order (spins opposed in 2/3 of the Fe–Fe pairs at 5.76 Å and 1/3 at 6.21 Å)", "energy_meV_per_magnetic_atom": -0.4}, {"order": "spins opposed in none of the Fe–Fe pairs at 5.76 Å and all at 6.21 Å", "energy_meV_per_magnetic_atom": -0.3}, {"order": "spins opposed in 2/3 of the Fe–Fe pairs at 5.76 Å and 2/3 at 6.21 Å", "energy_meV_per_magnetic_atom": -0.2}, {"order": "parallel spins", "energy_meV_per_magnetic_atom": 0}]}, "structure": {"cell": {"a": 5.758, "c": 15.728}, "sites": [["Na", "3a", 0, 0, 0], ["Na", "3a", 0, 0, 0.4776], ["Tl", "3a", 0, 0, 0.2115], ["Fe", "3a", 0, 0, 0.6776], ["F", "9b", 0.0438, 0.5994, 0.2638], ["F", "9b", 0.0521, 0.3684, 0.4063]], "relaxed_in": "r²SCAN+U (U = 2.5 eV on Fe)", "starting_structure": "a calculated one from the Alexandria database"}, "ground_state": {"method": "r²SCAN+U", "program": "dft", "energy_above_hull_meV_per_atom": 55}, "notes_on_the_results": {"notes": ["By their coarse meshes of k-points, the list's energies can be several meV off.", "The lowest orders that were compared lie within 1 meV per magnetic atom of each other, so in this method the crystal would order only below about 10 K, if at all, unless other pairs of spins couple more strongly.", "The magnetic order is undecided, since the lowest states are too close to rank with confidence. One of them has a net moment of 5.0 μB per formula unit, and the values are for another. Spins are opposed in 2/3 of the Fe–Fe pairs at 5.76 Å and in 1/3 at 6.21 Å. The spins form alternating (101) layers, 4.8 Å apart.", "This is the lowest state found from five collinear starts. The list's distances and energies, per Fe, are from rougher runs with fewer k-points, on the structure relaxed from parallel spins. With the full k-points, and relaxed only where that promised a gain, this state lies 0.4 meV per Fe below parallel spins. Relaxing this order promised next to no gain, so its structure is the one to which the parallel start relaxed. The gap depends on the order: in r²SCAN+U and on the same k-points, another state, with a net moment of 5.0 μB per formula unit, has a gap that is 0.14 eV narrower. The list leaves out the state without moments, which lies at +3480."]}}